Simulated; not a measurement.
{"series": "Ta in place of W at the grain boundaries of WSi2 (C11b)", "what_changes": "the boundary", "about": "These values are gathered from the members' own records, and the series may have further members that aren't given here. A pair of members is compared in the methods that have both. The methods disagree on it if two put it in opposite orders, each by more than any stated margin, and it's otherwise too close to tell if one is within that margin. Signs are counted likewise. A percentage is null where the mean size is within the margin. Agreement between methods doesn't show that they're right.", "quantities": [{"quantity": "segregation energy, in eV: the guest's lowest form at the boundary less its lowest in the bulk, so negative where it's bound", "methods_and_checks": ["r²SCAN relaxations, from a learned potential's search, with the other methods as single points on those structures, scaled to their own lattices. They're at 0 K, with one guest in a small periodic cell. A guest is kept to its named sort of site, in the bulk too, though it may prefer another. In our tests on 6 cases in conducting compounds, twice the area moved the lowest segregation energy by 0.03 eV on average (3% of the mean size, and at most 0.05 eV), and the change in the work of separation by 0.02 eV on average (2% of the mean size, and at most 0.03 eV). Harder searches on other potentials found a form over 0.05 eV lower, in the bulk or at the boundary, in 1 of 20 random cases, and on the faces in 1 of 20. The wider cells were of NiAl, RuAl and TiN, the searches were in those, ZrN and TaN, and neither had a silicide or an antisite. The perfect crystal's energy, from which a segregation energy counts, is corrected to a cell of 432 sites, by a method's own change there, or else by that of r²SCAN (or RPBE, for RPBE+D4). In MoSi2 and WSi2 a defect's energy can converge slowly with the cell's size. So a weak binding's sign may differ at a lower coverage. Too few measurements could be compared to pass or fail our segregation energies in conducting compounds. Against the only one, a loosely measured free energy in NiAl, r²SCAN bound the guest too strongly, by 438% of the measured size."], "members": [{"member": "(103)[010] symmetric tilt boundary", "r²SCAN": -0.1, "PBEsol": -0.09, "RPBE": -0.06}, {"member": "(211) twin boundary", "r²SCAN": -0.29, "PBEsol": -0.25, "RPBE": -0.23}, {"member": "(112)[1-10] symmetric tilt boundary", "r²SCAN": -0.66, "PBEsol": -0.6, "RPBE": -0.58}, {"member": "(114)[1-10] symmetric tilt boundary", "r²SCAN": -0.38, "PBEsol": -0.32, "RPBE": -0.31}], "agreement": {"margin": 0.05, "all methods": {"on_each_member's_sign": {"agree": 4, "disagree": 0}, "on_each_pair's_order": {"agree": 6, "disagree": 0}}, "PBEsol against r²SCAN": {"on_each_member's_sign": {"agree": 4, "disagree": 0}, "on_each_pair's_order": {"agree": 6, "disagree": 0}, "mean_difference": 0.0425, "mean_absolute_difference_as_percent_of_the_mean_size": 11.9, "mean_absolute_difference_in_changes_between_members_as_percent_of_their_mean_size": 9.6}, "RPBE against r²SCAN": {"on_each_member's_sign": {"agree": 4, "disagree": 0}, "on_each_pair's_order": {"agree": 6, "disagree": 0}, "mean_difference": 0.0625, "mean_absolute_difference_as_percent_of_the_mean_size": 17.5, "mean_absolute_difference_in_changes_between_members_as_percent_of_their_mean_size": 7.3}}}, {"quantity": "change in the ideal work of separation, in eV for each guest, when the boundary is parted into two free faces, with the guest in its lowest form on or just under either face", "methods_and_checks": ["r²SCAN relaxations, from a learned potential's search, with the other methods as single points on those structures, scaled to their own lattices. They're at 0 K, with one guest in a small periodic cell. A guest is kept to its named sort of site, in the bulk too, though it may prefer another. In our tests on 6 cases in conducting compounds, twice the area moved the lowest segregation energy by 0.03 eV on average (3% of the mean size, and at most 0.05 eV), and the change in the work of separation by 0.02 eV on average (2% of the mean size, and at most 0.03 eV). Harder searches on other potentials found a form over 0.05 eV lower, in the bulk or at the boundary, in 1 of 20 random cases, and on the faces in 1 of 20. The wider cells were of NiAl, RuAl and TiN, the searches were in those, ZrN and TaN, and neither had a silicide or an antisite. Too few measurements could be compared to pass or fail our changes to cohesion in conducting compounds. r²SCAN had the right sign for 0 of 2 guests that mechanical tests find to strengthen NiAl's boundaries, or for 2 of 2 with the guest left where the cut finds it. No other compound was checked."], "members": [{"member": "(103)[010] symmetric tilt boundary", "r²SCAN": -0.26, "PBEsol": -0.24, "RPBE": -0.24}, {"member": "(211) twin boundary", "r²SCAN": 0.25, "PBEsol": 0.22, "RPBE": 0.22}, {"member": "(112)[1-10] symmetric tilt boundary", "r²SCAN": 0.46, "PBEsol": 0.43, "RPBE": 0.41}, {"member": "(114)[1-10] symmetric tilt boundary", "r²SCAN": -0.07, "PBEsol": -0.04, "RPBE": -0.06}], "agreement": {"margin": 0.05, "all methods": {"on_each_member's_sign": {"agree": 3, "disagree": 0, "too_close_to_tell": 1}, "on_each_pair's_order": {"agree": 6, "disagree": 0}}, "PBEsol against r²SCAN": {"on_each_member's_sign": {"agree": 3, "disagree": 0, "too_close_to_tell": 1}, "on_each_pair's_order": {"agree": 6, "disagree": 0}, "mean_difference": -0.0025, "mean_absolute_difference_as_percent_of_the_mean_size": 10.6, "mean_absolute_difference_in_changes_between_members_as_percent_of_their_mean_size": 9.3}, "RPBE against r²SCAN": {"on_each_member's_sign": {"agree": 4, "disagree": 0}, "on_each_pair's_order": {"agree": 6, "disagree": 0}, "mean_difference": -0.0125, "mean_absolute_difference_as_percent_of_the_mean_size": 10.6, "mean_absolute_difference_in_changes_between_members_as_percent_of_their_mean_size": 10.1}}}]}